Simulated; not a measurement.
{"formula": "Cu2CdGeTe2S2", "space_group": "C2", "property": "second-order optical susceptibility", "method": {"name": "r²SCAN perturbation theory to third order, for the electrons at low frequency with the ions held", "program": "The DFT code, with our own scripts for the figures over directions", "known_error": "The error of these figures isn't known, since our tests against measurement counted no such run."}, "notes": ["The response has local fields but no excitons, and keeps r²SCAN's own gap, which is about 0.4 eV on its k-mesh, though a mesh can miss the band edges.", "Copper's filled 3d levels lie too high in r²SCAN, which often makes the gap far too narrow, so the electrons' response may be several times too large.", "The values leave out spin–orbit coupling.", "The remaining notes are on the crystal's structure and ground state.", "r²SCAN puts Cu's and Ag's filled d levels too high, so such a compound's gap is typically 0.6 to 1.1 eV too narrow, and can close."], "caution": "Some of these results are doubtful; see the notes after them.", "structure": {"cell": {"a": 12.505, "b": 5.831, "c": 5.839, "beta": 116.08}, "sites": [["Cu", "4c", 0.2502, 0, 0.3031], ["Cd", "2a", 0, 0.479, 0], ["Ge", "2b", 0, 0.0397, 0.5], ["Te", "4c", 0.142, 0.7794, 0.8721], ["S", "4c", 0.1306, 0.2427, 0.3984]], "relaxed_in": "r²SCAN", "starting_structure": "a calculated one from the Open Quantum Materials Database"}, "values": {"powder_d_pm_per_V": null, "largest_d_with_pump_and_harmonic_polarised_alike_pm_per_V": null}, "ground_state": {"method": "r²SCAN", "program": "dft", "energy_above_hull_meV_per_atom": 41, "magnetic_order": "none"}, "notes_on_the_results": {"notes": ["This run failed a check, so its figures are only in these notes, as calculated, and aren't given as values. In r²SCAN the least direct gap is only 0.41 eV, under our limit of 0.7 eV, below which a response of third order depends strongly on the gap, and may not be converged.", "d = χ⁽²⁾/2 in pm/V, with x along a, y along b and z normal to both: d₂₃ = −308, d₁₄ = −221, d₂₂ = −157, d₁₆ = +131, and symmetry gives the rest.", "Kurtz and Perry's root mean square over orientations, as for a powder, is 291 pm/V. With the pump and its harmonic polarised alike, d reaches 495 pm/V, at θ = 44° from z and φ = 64° from x.", "The electrons' refractive index at low frequency is 3.244 for light polarised at θ = 30° from z and φ = 180° from x; 3.327 along b; 3.516 at θ = 60° from z and φ = 0° from x (x lies along a, and z is normal to a and b). Miller's ratio, the powder's d over the cube of the mean susceptibility of 10.3, is 0.265 pm/V. The run bounds its own numerical error at 0.44 pm/V in an entry of d."]}, "run_times": {"this_property": ["r²SCAN DFPT Raman tensors and χ⁽²⁾ with their ground state (8 atoms, 4×4×4 k-mesh, 7×7×7 k-mesh for the density and further k-points of its own for the field's response): 18 min on 16 vCPUs (AMD EPYC)."]}}